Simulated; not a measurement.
{"formula": "Li5BiSi2O8", "space_group": "C2", "property": "refractive index and optical absorption", "method": {"name": "r²SCAN with spin–orbit coupling, by independent particles, with the shift that would give HSE06's gap without the coupling, and without excitons, local fields or phonons", "program": "dft", "known_error": "In our tests it missed 15 measured gaps of compounds of Tl, Pb or Bi by 0.4 eV on average, mostly too low, and eight refractive indices were 4% too high."}, "notes": ["Each transition is smeared by 0.1 eV, which limits how well an onset is placed.", "The remaining notes are on the crystal's structure and ground state.", "With spin–orbit coupling a gap in r²SCAN is usually too narrow, so it needn't be nearer the real one than the gap without."], "values": {"refractive_index_at_long_wavelengths": 1.83, "electronic_permittivity": 3.34, "refractive_index_at_589_nm": 1.89, "refractive_index_at_589_nm_by_polarisation": {"at 11° from c": 1.86, "at 12° from a": 1.9, "along b": 1.92}, "birefringence_at_long_wavelengths": 0.051, "birefringence_at_589_nm": 0.06, "abbe_number": 15, "onset_of_direct_absorption_at_1_per_μm_eV": 3.41, "onset_above_band_gap_eV": 0.17, "onset_of_direct_absorption_at_10_per_μm_eV": 3.52, "direct_absorption_at_589_nm_per_μm": 0, "efficiency_of_an_ideal_solar_cell_0.5_μm_thick_by_direct_absorption_percent": 1.5}, "structure": {"cell": {"a": 7.402, "b": 7.753, "c": 6.378, "beta": 91.45}, "sites": [["Li", "2a", 0, 0, 0], ["Li", "2a", 0, 0.3498, 0], ["Li", "2b", 0, 0.3857, 0.5], ["Li", "4c", 0.1763, 0.6648, 0.7823], ["Bi", "2b", 0, 0.9929, 0.5], ["Si", "4c", 0.1698, 0.6666, 0.2378], ["O", "4c", 0.0313, 0.8349, 0.2179], ["O", "4c", 0.0368, 0.5019, 0.2463], ["O", "4c", 0.1893, 0.1639, 0.9503], ["O", "4c", 0.2215, 0.1955, 0.5296]], "relaxed_in": "r²SCAN", "starting_structure": "a calculated one from the Materials Project"}, "ground_state": {"method": "r²SCAN", "program": "dft", "energy_above_hull_meV_per_atom": 79, "magnetic_order": "none"}, "notes_on_the_results": {"notes": ["Every transition is moved up by 0.65 eV, which without the coupling would make the least direct gap 3.97 eV, as in HSE06. The coupling narrows r²SCAN's least direct gap by 0.56 eV, to 2.76 eV, which the shift makes 3.41 eV. It narrows r²SCAN's band gap by 0.60 eV, and the same change turns the 3.84 eV in HSE06 into 3.24 eV.", "All polarisations reach 1 per μm together, at 3.41 eV.", "Up to 10 eV, the mean ε₂, smoothed by 0.1 eV, has peaks of 2.2 at 3.9 eV, 2.4 at 5.4 eV, 2.4 at 6.4 eV and 2.0 at 7.8 eV.", "Without the coupling, by the same functional and shift, absorption would reach 1 per μm at 3.97 eV, which is 0.13 eV above its band gap of 3.84 eV; the spread between polarisations would be 0.43 eV; the index at 589 nm would be 1.85; the Abbe number would be 22.3; a film's efficiency would be 0.0%.", "The remaining notes are on the crystal's structure and ground state.", "Without spin–orbit coupling, a wide gap in r²SCAN of an oxide of Bi is typically within about 10% of the measured edge of absorption."]}, "run_times": {"this_property": ["r²SCAN single point (16 atoms, 54 k-points): 9 s on 4 vCPUs (Intel Xeon).", "HSE06 single point with band energies (16 atoms, 32 k-points, bands at 4 k-points): 26 s on 16 vCPUs (Intel Xeon).", "r²SCAN+SOC single point with band energies (16 atoms, 54 k-points, with a search for the band edges over many further k-points): 18 s on 16 vCPUs (Intel Xeon).", "r²SCAN+SOC single point with independent-particle optics (16 atoms, 108 k-points, 2,916-point k-mesh for the optics, 172 bands): 18 min on 16 vCPUs (Intel Xeon).", "r²SCAN single point with independent-particle optics (16 atoms, 108 k-points, 2,916-point k-mesh for the optics, 86 bands): 2.8 min on 16 vCPUs (Intel Xeon).", "r²SCAN single point with independent-particle optics (16 atoms, 96 k-points, 48-point k-mesh for the optics, 86 bands, k·p interpolation between the k-points): 37 s on 4 vCPUs (Intel Xeon).", "Together these used 5.7 vCPU-hours."]}}